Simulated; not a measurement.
{"kind": "the pinning of a ferroelectric domain wall by a point defect", "material": "Hf₀.₅Zr₀.₅O₂ (ordered, in planes that alternate along c)", "phase": "the polar orthorhombic phase (Pca2₁), with its long axis a, its polar and spacer layers of oxygen stacked along b, and its polar axis c. Its non-polar parent is taken as the cubic fluorite", "condition": "on its own relaxed lattice", "wall": "180° wall on (100), with the tetragonal pattern reversed and the polar layers in register", "domains": "B is A under the operation (a,b,−c) about a cation's site of the cubic fluorite. The tetragonal pattern is the oxygen columns' alternating shift along a.", "route": "As the wall moves, the threefold oxygens pass through the cations' plane, into the next tetrahedron along c.", "defect": "Mg in place of Hf, with a charge of −2", "site": "at (0, 0, 0) of the non-polar parent's cell", "method": "Plane-wave PAW DFT at 0 K, with no applied field and no zero-point energy, in our DFT code, whose builds are named with the runs below. The main method is r²SCAN+rVV10, on whose forces the structures were relaxed. The periodic cell has 192 sites and two walls, and is 42 Å long. Its vectors are held at the clean cell's, midway through a step. The defect repeats every 7.1 Å along the wall, one to 51 Å², and every energy is for that area. A uniform background balances its charge, with no correction. Its images make a charged sheet, whose field can attract a wall that is more polarisable than a domain. One wall was put at 6 places, 2.6 Å apart. At each, the defect began on its own site, wherever the switching had carried that, and its diffusion wasn't searched. Deep in a domain the defect lies 11.8 Å or more from either wall. Each time DFT relaxed it, the learned potential PET-MAD then relaxed 11 shaken copies, and DFT tried the lowest other forms that it found, and those from the wall's other places, if any. PET-MAD also relaxed up to 12 starts each time with one nearby oxygen moved by about 1 Å. DFT tried up to three low forms from those, and any like forms from the other places, short of a hop, which lowered none of the structures. A wall's stated distance leaves out any slide or lean of under a fifth of a step. At its lowest place, the host's moves and any empty site count from a clean cell whose wall lies only about there, which can shift them by 0.1 Å or more. A climbing elastic band joins each place to the next. It began on the clean wall's path, and on another too where PET-MAD found a lower one from other orders of the moving rows. The values in r²SCAN, PBEsol, LDA and HSE06 are single points on the main method's structures, stretched to each one's own lattice, which tend to agree better than separate relaxations would. Our DFT code's energies are on a shifted 2×2×1 k-mesh, at a cutoff of 540 eV (510 in HSE06). Its search for lower electronic states was on for each of those points, which were closed shells, without spin.", "numerical_checks": "For 55 cases in AlN, GaN and ZnO, a cell of 1.5 or 2 times the area, with longer columns, changed 54 bindings by 0.012 eV on average (7% of their mean size, and 0.15 eV at most, though some under 0.04 eV rose by half or more), and one by 0.22 eV, or 46% (GaN's N vacancy with a charge of +3, which took another form in the wider cell). But the barrier through the defect, less the clean wall's, fell in 46 of the 47 that have one, on average by about 100% of its mean size, and in nine enough to change its sign. For three defects in PbTiO₃, at 2.25 times the area, those two changes were 27% and 87%. For six at HfO₂'s Pbca wall, at twice the area, they were 7% and 104%, and for a charged vacancy the second changed sign. At another of HfO₂'s (010) walls three bindings fell by 8 to 38%, most for a charged vacancy that had held the wall partway through a step. So barriers, and such bindings, hold only for the cell that is named. Other walls of fluorites, and the niobates, hadn't been compared so. In 16 cases VASP's bindings on the same structures differed by 4% on average. Three times as many shaken copies changed none of 15 defects in AlN, HfO₂ and PbTiO₃ by over 1 meV, but shakes can miss a lower form altogether. Only fluorites can have had such starts, and the method says if they did. ", "series": ["The 180° wall on (100), with the tetragonal pattern reversed and the polar layers in register, moving so that the threefold oxygens pass through the cations' plane, into the next tetrahedron along c, in Hf₀.₅Zr₀.₅O₂ (ordered, in planes that alternate along c), on its own relaxed lattice, with a defect at (0, 0, 0) of the non-polar parent's cell, in a supercell of 192 sites, changing the defect", "The 180° wall on (100), with the tetragonal pattern reversed and the polar layers in register, moving so that the threefold oxygens pass through the cations' plane, into the next tetrahedron along c, with Mg in place of a cation, with a charge of −2, at (0, 0, 0) of the non-polar parent's cell, in a supercell of 192 sites, changing the crystal"], "lab_check": "No measured wall energy, barrier or binding energy was found for HfO₂ or ZrO₂, so these values are unchecked. Of the first twelve 180° walls calculated in Hf₀.₅Zr₀.₅O₂, the main method's lowest is the one that is locally Pbca, which is the one that has been imaged (PMC8814215). That is a weak test, since earlier calculations agree. A preprint's line scans find more La at two of HfO₂'s walls than in the domains (arXiv:2603.15041), and our mark, set beforehand, was that La paired with a vacancy binds by over 0.05 eV at more than half of the walls. It does so at four of the six that were calculated, one of them by only 0.07 eV, and the other two give no binding, since the vacancy hops. That too is weak, as it tests only a sign, and our rule for telling a hop was settled after those runs.", "doubts": ["Some of these results are doubtful; see the notes after them."], "frame": "The wall lies in the xy plane, with the domain A above it and B below, and a step moves it upwards, so that B grows. From the non-polar parent, A's cations are shifted against its anions towards +x, and B's towards −x, and at a 90° wall both towards +z as well. A row is a line of atoms along x.", "meanings": "The binding energy is how far the lowest of the wall's places lies below the defect deep in the domain that it prefers. It's about zero or negative for a defect that repels the wall. The highest climb is the largest rise from any place to a later one as the wall passes, where steps beyond those calculated are taken to have the clean barrier.", "binding_energy_eV": {"r²SCAN+rVV10": 0.254, "r²SCAN": 0.257, "PBEsol": 0.259, "LDA": 0.293, "HSE06": 0.279}, "energy_deep_in_B_less_that_deep_in_A_eV": {"r²SCAN+rVV10": 0.008, "r²SCAN": 0.011, "PBEsol": 0.009, "LDA": 0.005, "HSE06": 0.015}, "clean_wall's_barrier_eV": {"r²SCAN+rVV10": 0.112, "r²SCAN": 0.105, "PBEsol": 0.116, "LDA": 0.138, "HSE06": 0.106}, "highest_climb_to_pass_the_defect_upwards_and_downwards_eV": {"r²SCAN+rVV10": [0.374, 0.474], "r²SCAN": [0.373, 0.48], "PBEsol": [0.385, 0.48], "LDA": [0.436, 0.526], "HSE06": [0.4, 0.506]}, "agreement": "The methods agree on the sign of the defect's binding energy to the wall, and span 13% of the largest value. The methods agree on the sign of the highest climb to pass the defect, in the harder direction, less the clean wall's barrier, and span 10% of the largest value.", "as_the_wall_passes": {"states": ["defect deep in A", "wall 6.5 Å below the defect", "top of band 1", "wall 3.9 Å below the defect", "top of band 2", "wall 0.7 Å above the defect", "top of band 3", "wall 4.0 Å above the defect", "top of band 4", "wall 6.6 Å above the defect", "defect deep in B"], "energies_eV": {"r²SCAN+rVV10": [0.0, 0.02, 0.149, 0.041, 0.221, -0.254, 0.112, 0.019, 0.087, 0.0, 0.008], "r²SCAN": [0.0, 0.022, 0.146, 0.044, 0.222, -0.257, 0.104, 0.02, 0.082, -0.001, 0.011], "PBEsol": [0.0, 0.02, 0.148, 0.042, 0.221, -0.259, 0.116, 0.02, 0.097, -0.002, 0.009], "LDA": [0.0, 0.018, 0.162, 0.041, 0.233, -0.293, 0.126, 0.016, 0.111, -0.002, 0.005], "HSE06": [0.0, 0.026, 0.153, 0.051, 0.226, -0.279, 0.112, 0.019, 0.095, -0.003, 0.015]}}, "in_r²SCAN+rVV10": {"clean_wall_energy_mJ_per_m2": 250, "single_domain": {"lattice_Å": {"a": 5.251, "b": 5.039, "c": 5.063}, "change_of_polarisation_as_the_wall_passes_by_Berry_phases_µC_per_cm2": 134.4}, "deep_in_A": {"Mg in place of Hf": {"distances_to_the_nearest_counter_ions_Å": [2.05, 2.12, 2.14, 2.16, 2.25, 2.31, 2.46, 3.21], "Bader_charge": 1.78}, "furthest_move_of_a_host_atom": "O, by 0.16 Å"}, "deep_in_B": {"Mg in place of Hf": {"distances_to_the_nearest_counter_ions_Å": [2.05, 2.12, 2.14, 2.15, 2.26, 2.3, 2.47, 3.21], "Bader_charge": 1.78}, "furthest_move_of_a_host_atom": "O, by 0.16 Å"}, "at_the_lowest_of_the_wall's_places": {"Mg in place of Hf": {"distances_to_the_nearest_counter_ions_Å": [2.03, 2.08, 2.09, 2.15, 2.23, 2.38, 3.06, 3.08], "Bader_charge": 1.77}, "furthest_move_of_a_host_atom": "O, by 0.43 Å"}}, "from_the_last_filled_level_to_the_first_empty_one_on_the_k-mesh_deep_in_A_deep_in_B_and_at_the_lowest_place_eV": {"about": "The charged sheet bends the bands across this cell, which can narrow these by 1 eV or more, and in a squat cell its images can widen them. So they're neither the crystal's gap nor a lone defect's level.", "r²SCAN+rVV10": [3.28, 3.29, 3.0], "HSE06": [4.24, 4.24, 3.96], "with_the_walls_and_no_defect": {"r²SCAN+rVV10": 4.36, "HSE06": 5.48}}, "structure_in_r²SCAN+rVV10": {"about": "The atoms within 3.9 Å of the defect at the lowest of the wall's places, in Å from it.", "atoms": ["Mg 0.000 0.000 0.000", "O -0.597 -1.777 -0.777", "O 0.515 -0.924 1.792", "O 1.300 0.852 -1.392", "O -1.287 1.199 1.236", "O -1.259 0.988 -1.552", "O 1.276 1.580 1.238", "O -2.908 -0.863 0.413", "O 2.899 -0.914 0.486", "O -0.286 3.145 -0.767", "Zr 2.406 0.001 2.235", "Zr -2.388 2.252 -0.276", "O 1.947 -1.804 -2.026", "Hf 0.100 2.244 -2.550", "Zr 2.539 2.323 -0.299", "Hf -0.110 2.283 2.621", "Zr -2.709 -0.003 2.269", "Hf 0.045 -2.718 -2.432", "O -0.581 -1.036 -3.453", "Hf -0.057 -2.642 2.577", "Zr -2.523 -2.716 -0.299", "Zr -2.485 -0.043 -2.856", "Zr 2.559 -0.043 -2.834", "Zr 2.675 -2.787 -0.276", "O 1.241 -3.508 1.139"]}, "notes_on_the_results": {"doubts": ["From 1 of its places all or part of the flat wall leant or moved, as it relaxed or in the search for lower forms."]}, "run_times": ["r²SCAN+rVV10 relaxation of the unit cell in our DFT code, with starts or steps proposed by the learned potential PET-MAD, and its Berry phases (12 atoms): 55 s on 8 vCPUs (AMD EPYC).", "r²SCAN+rVV10 relaxations and elastic bands of a clean wall in our DFT code, with starts or steps proposed by the learned potential PET-MAD and a rough term for long-range fields (96 atoms): 1,049 s on 16 vCPUs (AMD EPYC).", "r²SCAN+rVV10 single points in our DFT code, with a search for lower electronic states, 3 runs (96 to 192 atoms): 514 to 3,234 s each on 16 vCPUs (AMD EPYC, Intel Xeon).", "r²SCAN+rVV10 relaxations and elastic bands of the clean wall in the defect's cell, in our DFT code, with starts or steps proposed by the learned potential PET-MAD (192 atoms): 2,527 s on 32 vCPUs (AMD EPYC).", "r²SCAN+rVV10 relaxations of the defect with the wall at one place, in our DFT code, with starts or steps proposed by the learned potential PET-MAD, 8 runs (192 atoms): 306 to 851 s each on 16 vCPUs (AMD EPYC, Intel Xeon).", "r²SCAN+rVV10 relaxations in our DFT code, where the defect's forms at the wall's places differed, from each other's (192 atoms): 2,907 s on 16 vCPUs (Intel Xeon).", "a search by the learned potential PET-MAD for forms of the defect with one anion moved far, and r²SCAN+rVV10 relaxations in our DFT code of any low ones, 8 runs: 74 to 171 s each on 16 vCPUs (AMD EPYC, Intel Xeon).", "r²SCAN+rVV10 elastic bands of one step of the wall, in our DFT code, with starts or steps proposed by the learned potential PET-MAD, 4 runs (192 atoms): 882 to 3,102 s each on 16 vCPUs (AMD EPYC, Intel Xeon).", "r²SCAN relaxation of the unit cell in our DFT code, with starts or steps proposed by the learned potential PET-MAD, and its Berry phases (12 atoms): 61 s on 8 vCPUs (AMD EPYC).", "r²SCAN single points in our DFT code, with a search for lower electronic states, 2 runs (192 atoms): 1,567 to 2,264 s each on 16 vCPUs (AMD EPYC, Intel Xeon).", "PBEsol relaxation of the unit cell in our DFT code, with starts or steps proposed by the learned potential PET-MAD, and its Berry phases (12 atoms): 62 s on 8 vCPUs (AMD EPYC).", "PBEsol single points in our DFT code, with a search for lower electronic states, 2 runs (192 atoms): 370 to 933 s each on 16 vCPUs (Intel Xeon).", "LDA relaxation of the unit cell in our DFT code, with starts or steps proposed by the learned potential PET-MAD, and its Berry phases (12 atoms): 55 s on 8 vCPUs (AMD EPYC).", "LDA single points in our DFT code, with a search for lower electronic states, 2 runs (192 atoms): 613 to 712 s each on 16 vCPUs (Intel Xeon).", "HSE06 relaxation of the unit cell in our DFT code, with starts or steps proposed by the learned potential PET-MAD (12 atoms): 60 s on 8 vCPUs (AMD EPYC).", "HSE06 single points in our DFT code, with a search for lower electronic states (192 atoms): 3,895 s on 32 vCPUs (AMD EPYC).", "HSE06 single points in our DFT code, with a search for lower electronic states (192 atoms): 255 s on one H100."]}